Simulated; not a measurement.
{"defect": "interstitial Ag", "place": "1.5 Å into the amorphous InGaZnO₄ from interface 1, amorphous InGaZnO₄ under amorphous Al₂O₃", "stack": "amorphous Al₂O₃ on amorphous InGaZnO₄", "series": ["an interstitial at one place by the interface (at atom O134) in a stack of amorphous Al₂O₃ on amorphous InGaZnO₄, by its element"], "model": "The clean cell has 270 atoms and is 11.0 × 11.0 Å in the plane. It repeats 14 Å of amorphous InGaZnO₄ and 11 Å of amorphous Al₂O₃, with no vacuum. The periodic stack has 14 Å of amorphous InGaZnO₄ and 11 Å of amorphous Al₂O₃, with two abrupt interfaces and no hydrogen. Both glasses were melted and quenched together, with walls to keep their cations from mixing, on the learned potential NEP89, and then annealed on the learned potential PET-MAD, while a restraint kept the layers from polarising along the normal. This one was chosen from 8 that r²SCAN relaxed, by their energies, gaps, built-in fields and odd coordinations. r²SCAN aged it by keeping whichever of 630 local disturbances lowered it, and relaxed its atoms and its period at a fixed area. The disorder of so small a cell leaves a built-in field of about 0.4 V/nm in the amorphous InGaZnO₄, in r²SCAN. It is one model of many possible local structures.", "method": "Plane-wave PAW DFT in our DFT code, with waves that fade out about a cutoff of 510 eV and end at 561, the one k-point (¼, ¼, ¼) and 0.01 eV of Gaussian smearing. The meta-GGA r²SCAN and the screened hybrid HSE06 each relaxed all the atoms, at a fixed lattice. The learned potential PET-MAD, which knows no charge, relaxed 82 starts near this site and proposed 24 forms. Rough neutral single points, and then the relaxed states' orbitals, suggested which charges could be stable with the Fermi level between about 0.0 and 4.2 eV on HSE06's scale below. No charge past ±4 was tried, nor past ±2 in a cell that differs from the clean one only by an O atom or an added H. r²SCAN relaxed the likeliest forms, and some that were built by rule, with the charge +3, +2, +1 or 0. In each charge that it held, it also relaxed any new form among the lowest two that another learned potential found from those forms and 32 or more distortions. That search had two rounds, whose starts and forms are counted together, repeats included. The second had more and other distortions, and handed up to twice as many forms to r²SCAN. HSE06 relaxed the lowest of them and further starts, with the charge +3, +2 or +1. Each charge's lowest state was then solved again, in every functional, with a free spin and a search for lower electronic states. A charge counts only if it stays at the defect. Its periodic images are removed by this study's own solution of Komsa and Pasquarello's model, with a Gaussian charge and a fitted dipole between layers of calculated permittivity, lined up at the far atoms. As a check, HSE06 relaxed each state again in a cell of twice the area, without that search. A layer's band edges are calculated apart, in the same functional on a k-mesh, and lined up by the potential at its inner atoms. They are the bulk material's, and lack a thin layer's confinement, though a monolayer's are those of the lone sheet. A crystal's have r²SCAN's shift from spin–orbit coupling, which nothing else has, and a glass's lie in the tails of its bands. No energy has vibrations or temperature.", "known_errors": "Against 10 measured levels of dangling bonds at Si and SiC under SiO₂, HSE06 was 0.58 eV off on average (28% of the gap). That failed our check, as it did no better between like cases than predicting no change. On Si its +1/0 levels were on average 0.31 eV too low (28%), and its 0/−1 levels 0.13 eV too high (12%). On SiC those of a C adatom over a second-layer C, which may not be the measured centre, were 2.01 eV too high (62%). Against 46 measured levels of main-group defects in bulk crystals, placed in the middle of such stacks' channels, HSE06 gave a value for 43, and was 0.13 eV off on average (7% of the gap). That missed our marks, but beat predicting no change between like cases. Against 24 measured levels of transition metals placed likewise, HSE06 was 0.18 eV off on average (13% of the gap). That passed our check. Against 9 measured levels in insulators, which are less surely assigned, HSE06 gave a value for 7, and was 0.54 eV off on average (8% of the insulator's calculated gap), mostly too low. That missed our marks, but beat predicting no change between like cases. Against 36 measured valence offsets at insulators, HSE06 was 0.73 eV off on average (36% of their size), mostly too low. That missed our marks, but beat predicting no change between like cases. HSE06's isotropic hyperfine couplings were a median of 22% from 9 measured ones. That missed our marks, but beat predicting no change between like cases. This stack's HSE06 barrier for holes from amorphous InGaZnO₄ into amorphous Al₂O₃, as a mean over its interfaces, is 1.21 eV (127%) under one laboratory's measurement, and has the opposite sign, so which side's band edge is the higher is probably wrong here. A 4×4 k-mesh moved r²SCAN's formation energies of seven defects by up to 0.03 eV (about 1%) in a stack on Si that is 12 Å wide, and a Si vacancy's by 0.18 eV (about 5%) in one of 11 Å. The search for forms had one round unless the method says two, and it can miss a lower one, above all in a glass. After one round, a harder search put some charge over 0.1 eV lower in r²SCAN in 18 of 70 random defects, by 0.55 eV on average (19% of those formation energies) and up to 1.3. After two, a third round did so in 8 of 50 others, by 0.47 eV on average (23% of those formation energies) and up to 1.0. A state with fewer than two unpaired electrons had our DFT code's light search for lower electronic states, and its standard one lowered none of 180 such states. In 139 defects, VASP's r²SCAN levels on the same structures differed by 0.02 eV on average (0.8% of the first layer's HSE06 gap).", "notes": ["A level within about 1 eV of an edge of amorphous InGaZnO₄ may be that of a carrier which the glass traps by itself, beside the defect.", "In HSE06 the valence band of amorphous Al₂O₃ reaches into the gap of amorphous InGaZnO₄, to 0.40 eV, so a level or a Fermi level under that lies in that band."], "conventions": "Edges, levels and orbitals count from each functional's own valence edge of amorphous InGaZnO₄, where that layer comes nearest to the defect. A formation energy has the Fermi level there, and exchanges atoms with fcc Ag. A solid element has its r²SCAN structure, a dense k-mesh, and no spin unless it's Cr, Mn, Fe, Co or Ni. A hybrid's energy for a metal is a doubtful zero, as the program often warned there of an unstable state, and its search lowered Co and Ni by 0.1 to 0.3 eV an atom. Atoms keep their numbers in the clean stack. The near atoms' places count from the defect's centre, with z across the layers. Each is at its periodic image nearest that, so a bond may cross the cell's edge. An IAO charge is an atom's charge in our DFT code's intrinsic atomic orbitals. A distortion includes any shift of whole layers against each other, which so small a cell can exaggerate.", "band_edges_eV": {"HSE06": {"amorphous InGaZnO₄": {"valence": 0.0, "conduction": 2.62}, "amorphous Al₂O₃": {"valence": 0.4, "conduction": 5.84}}, "HISS": {"amorphous InGaZnO₄": {"valence": 0.0, "conduction": 3.55}, "amorphous Al₂O₃": {"valence": 0.34, "conduction": 6.84}}, "TASK": {"amorphous InGaZnO₄": {"valence": 0.0, "conduction": 2.47}, "amorphous Al₂O₃": {"valence": 0.31, "conduction": 6.42}}, "r²SCAN": {"amorphous InGaZnO₄": {"valence": 0.0, "conduction": 1.51}, "amorphous Al₂O₃": {"valence": 0.37, "conduction": 4.75}}}, "lowest held charges as the Fermi level rises through the gap of amorphous InGaZnO₄": {"HSE06": ["+3", "+2", "+1"], "HISS": ["+3", "+2", "+1"], "TASK": ["+2", "+1"], "r²SCAN": ["+2", "+1"]}, "charge_transition_levels": [{"charges": "+3/+2", "eV": {"HSE06": 0.15, "HISS": 0.41, "TASK": -0.74}, "against amorphous InGaZnO₄": {"in the gap": ["HSE06", "HISS"], "under the valence edge": ["TASK"]}, "in_HSE06": {"both_charges_can_be_the_lowest": true, "mass_weighted_distortion_angstrom_root_u": 4.7, "from the edges of amorphous InGaZnO₄, eV": {"over_valence": 0.15, "under_conduction": 2.47}, "from the edges of amorphous Al₂O₃, eV": {"over_valence": -0.25, "under_conduction": 5.69}, "at the fixed atoms of charge +3": {"vertical_level_eV": 1.53, "relaxation_energy_eV": 1.37}, "eV in a cell of twice the area": 0.05}}, {"charges": "+2/+1", "eV": {"HSE06": 0.93, "HISS": 1.27, "TASK": 0.11, "r²SCAN": 0.27}, "against amorphous InGaZnO₄": {"in the gap": ["HSE06", "HISS", "TASK", "r²SCAN"]}, "in_HSE06": {"both_charges_can_be_the_lowest": true, "note": "The two charges differ in their bonds, so the distortion and any relaxation energy include that rebonding, which may have a barrier.", "from the edges of amorphous InGaZnO₄, eV": {"over_valence": 0.93, "under_conduction": 1.69}, "from the edges of amorphous Al₂O₃, eV": {"over_valence": 0.53, "under_conduction": 4.91}, "at the fixed atoms of charge +2": {"vertical_level_eV": 2.33, "relaxation_energy_eV": 1.4}, "eV in a cell of twice the area": 0.89}}], "U = E(q+1) + E(q−1) − 2E(q), in eV, by q": {"+2": {"HSE06": 0.78, "HISS": 0.85, "TASK": 0.85}}, "charge_states": [{"charge": "+3", "formation_energy_eV": {"HSE06": -2.37, "HISS": -3.59}, "in_HSE06": {"net_spin_moment_mu_B": 0, "atoms": [{"atom": "Ag271", "bonds_angstrom": {"O130": 1.966, "O112": 1.972, "O105": 2.061, "O84": 2.096}, "bond_angles_degrees": [69.3, 83.3, 99.9, 107.7, 146.4, 176.8], "iao_charge": 1.34}, {"atom": "Zn59", "bonds_angstrom": {"O266": 1.938, "O112": 1.969, "O241": 2.076, "O224": 2.142}, "bond_angles_degrees": [77.9, 80.6, 101.8, 105.5, 135.7, 152.5], "iao_charge": 1.53, "iao_charge_in_the_clean_stack": 1.52}, {"atom": "O84", "bonds_angstrom": {"Ga14": 1.92, "Ga7": 1.944, "Ag271": 2.096}, "bond_angles_degrees": [109.6, 114.3, 136.1], "iao_charge": -0.81, "iao_charge_in_the_clean_stack": -0.89}], "new_bonds_angstrom": {"Ga6–O258": 2.07, "Zn59–O224": 2.14, "O84–Ag271": 2.1, "O105–Ag271": 2.06, "O112–Ag271": 1.97, "O130–Ag271": 1.97, "Al146–O213": 2.13}, "broken_bonds_angstrom": {"Zn59–O84": 3.05}, "largest_move_of_a_host_atom_angstrom": {"within 5 Å": 0.9, "beyond": 0.42}, "localised_orbitals": [{"eV": 1.01, "spin": "both", "filling": 0.0, "share_on_the_near_atoms": 0.92, "largest_shares": {"Ag271": 0.36, "O130": 0.2, "O112": 0.16, "O105": 0.11}}], "included_correction_for_periodic_images_eV": 0.54, "near_atoms_angstrom": {"Ag271": [0.14, -0.38, 0.18], "O84": [-0.77, 1.45, 0.65], "O112": [-1.46, -1.44, -0.29], "O105": [2.01, -0.38, 1.04], "O130": [1.09, -2.05, -0.24], "Zn59": [-2.49, -0.12, -1.32], "O241": [-1.1, 0.86, -2.51], "Ga7": [0.53, 2.89, 0.5], "O90": [2.01, 0.83, -2.18], "Al179": [-1.72, -2.13, 1.44], "Ga2": [0.51, 1.79, -2.47], "O62": [-1.91, -0.59, 2.37], "Al149": [1.7, -2.12, 1.61], "In40": [2.92, -0.68, -1.09], "O119": [2.22, 2.15, 0.82], "O134": [0.0, -2.35, 2.21], "Al169": [2.26, 0.97, 2.17], "Ga14": [-2.54, 2.04, 1.1], "O266": [-4.3, -0.5, -0.76], "O224": [-3.46, -0.09, -3.23]}}, "change of HSE06's formation energy in a cell of twice the area, eV": 0.13}, {"charge": "+2", "formation_energy_eV": {"HSE06": -2.22, "HISS": -3.17, "r²SCAN": -0.93}, "in_HSE06": {"net_spin_moment_mu_B": 1, "atoms": [{"atom": "Ag271", "bonds_angstrom": {"O112": 2.142, "O130": 2.169, "O84": 2.19, "O105": 2.237}, "bond_angles_degrees": [63.9, 77.6, 105.7, 110.9, 134.4, 174.0], "iao_charge": 1.09}, {"atom": "O130", "bonds_angstrom": {"Al149": 1.905, "In31": 2.077, "Ag271": 2.169, "In40": 2.287}, "bond_angles_degrees": [85.4, 87.9, 97.9, 104.5, 117.5, 143.1], "iao_charge": -0.76, "iao_charge_in_the_clean_stack": -0.87}, {"atom": "Zn59", "bonds_angstrom": {"O266": 1.928, "O112": 1.931, "O224": 2.102, "O241": 2.124}, "bond_angles_degrees": [78.0, 81.2, 106.3, 109.0, 142.7, 142.8], "iao_charge": 1.51, "iao_charge_in_the_clean_stack": 1.52}, {"atom": "O84", "bonds_angstrom": {"Ga14": 1.852, "Ga7": 1.896, "Ag271": 2.19}, "bond_angles_degrees": [104.5, 119.3, 136.1], "iao_charge": -0.84, "iao_charge_in_the_clean_stack": -0.89}], "new_bonds_angstrom": {"Ga6–O258": 2.09, "Zn59–O224": 2.1, "O84–Ag271": 2.19, "O105–Ag271": 2.24, "O112–Ag271": 2.14, "O130–Ag271": 2.17, "Al146–O213": 2.21}, "broken_bonds_angstrom": {"Zn59–O84": 3.25}, "largest_move_of_a_host_atom_angstrom": {"within 5 Å": 1.03, "beyond": 0.43}, "hirshfeld_spins": {"Ag271": 0.38, "O130": 0.28, "O112": 0.14, "O105": 0.1}, "hyperfine_couplings_MHz": [{"atom": "Ag271", "isotope": "Ag-107", "isotropic": 134.7, "principal_values": [100.9, 117.5, 185.7]}, {"atom": "O130", "isotope": "O-17", "isotropic": -51.3, "principal_values": [-150.9, -1.9, -1.0]}, {"atom": "O112", "isotope": "O-17", "isotropic": -34.7, "principal_values": [-88.3, -8.0, -7.7]}, {"atom": "O105", "isotope": "O-17", "isotropic": -27.3, "principal_values": [-64.1, -9.0, -8.7]}], "localised_orbitals": [{"eV": 1.72, "spin": "down", "filling": 0.0, "share_on_the_near_atoms": 0.92, "largest_shares": {"Ag271": 0.39, "O130": 0.24, "O112": 0.13, "O105": 0.09}}], "included_correction_for_periodic_images_eV": 0.2, "near_atoms_angstrom": {"Ag271": [0.11, -0.27, 0.07], "O84": [-0.88, 1.6, 0.64], "O112": [-1.47, -1.66, -0.35], "O105": [2.13, -0.44, 1.03], "O130": [1.2, -2.11, -0.3], "O241": [-1.1, 0.83, -2.49], "Zn59": [-2.46, -0.38, -1.39], "Ga7": [0.48, 2.91, 0.51], "O62": [-1.91, -0.59, 2.33], "O90": [2.0, 0.78, -2.21], "Ga2": [0.51, 1.77, -2.47], "Al179": [-1.72, -2.14, 1.4], "Al149": [1.69, -2.11, 1.54], "In40": [2.87, -0.76, -1.07], "O119": [2.19, 2.15, 0.8], "O134": [0.0, -2.36, 2.18], "Al169": [2.27, 0.92, 2.1], "Ga14": [-2.6, 2.12, 1.05], "In31": [-0.26, -3.47, -0.91], "O266": [-4.27, -0.44, -0.74], "O224": [-3.47, -0.13, -3.22]}}, "change of HSE06's formation energy in a cell of twice the area, eV": 0.03}, {"charge": "+1", "formation_energy_eV": {"HSE06": -1.29, "HISS": -1.91, "r²SCAN": -0.66}, "in_HSE06": {"net_spin_moment_mu_B": 0, "atoms": [{"atom": "Ag271", "bonds_angstrom": {"O84": 2.192, "O112": 2.288, "O105": 2.352}, "bond_angles_degrees": [115.2, 116.3, 117.5], "iao_charge": 0.79}, {"atom": "Zn59", "bonds_angstrom": {"O112": 1.906, "O266": 1.929, "O224": 2.109, "O241": 2.21}, "bond_angles_degrees": [75.9, 80.4, 109.7, 111.2, 135.6, 145.2], "iao_charge": 1.5, "iao_charge_in_the_clean_stack": 1.52}, {"atom": "O84", "bonds_angstrom": {"Ga14": 1.802, "Ga7": 1.869, "Ag271": 2.192}, "bond_angles_degrees": [99.9, 128.7, 130.9], "iao_charge": -0.85, "iao_charge_in_the_clean_stack": -0.89}], "new_bonds_angstrom": {"Ga6–O258": 2.12, "Zn59–O224": 2.11, "O84–Ag271": 2.19, "O105–Ag271": 2.35, "O112–Ag271": 2.29}, "broken_bonds_angstrom": {"Zn59–O84": 3.47}, "largest_move_of_a_host_atom_angstrom": {"within 5 Å": 1.09, "beyond": 0.43}, "localised_orbitals": [{"eV": 0.16, "spin": "both", "filling": 1.0, "share_on_the_near_atoms": 0.85, "largest_shares": {"Ag271": 0.31, "O130": 0.25, "O84": 0.12, "O112": 0.09}}], "included_correction_for_periodic_images_eV": 0.03, "near_atoms_angstrom": {"Ag271": [0.0, 0.0, 0.0], "O84": [-0.96, 1.85, 0.66], "O112": [-1.42, -1.75, -0.39], "O105": [2.09, -0.49, 0.97], "O130": [1.42, -2.41, -0.37], "Zn59": [-2.45, -0.5, -1.4], "O241": [-1.11, 0.85, -2.51], "O62": [-1.9, -0.59, 2.31], "Al179": [-1.7, -2.14, 1.35], "Ga2": [0.52, 1.76, -2.48], "In40": [2.76, -0.86, -1.1], "Al149": [1.67, -2.17, 1.43], "O90": [1.97, 0.72, -2.29], "Ga7": [0.47, 3.04, 0.51], "Al169": [2.25, 0.87, 2.01], "O119": [2.15, 2.17, 0.78], "O134": [0.01, -2.41, 2.15], "Ga14": [-2.69, 2.22, 1.04], "O266": [-4.27, -0.41, -0.74], "O224": [-3.47, -0.16, -3.21]}}, "change of HSE06's formation energy in a cell of twice the area, eV": -0.02, "higher_forms_without_the_electronic_search": {"r²SCAN": [{"eV_higher": 0.26, "net_spin_moment_mu_B": 0, "new_bonds_angstrom": {"Ga2–Ag271": 2.81, "Ga6–O258": 2.22, "Ga7–O83": 2.13, "Ga7–O117": 1.99, "O84–Ag271": 2.16, "O105–Ag271": 2.27, "O112–Ag271": 2.49}, "broken_bonds_angstrom": {"Ga7–O84": 3.6}}, {"eV_higher": 0.38, "net_spin_moment_mu_B": 0, "new_bonds_angstrom": {"Ga2–Ag271": 2.8, "Ga6–O258": 2.09, "Ga7–O83": 2.17, "Ga7–O117": 1.99, "Zn59–O224": 2.12, "O84–Al182": 1.94, "O84–Ag271": 2.17, "O105–Ag271": 2.35, "O112–Ag271": 2.4}, "broken_bonds_angstrom": {"Ga7–O84": 3.49, "Zn59–O84": 3.32}}]}}], "charges_tried_and_not_held": {"r²SCAN": {"0": "an electron lay in the stack's own empty states, wholly or in part"}}, "agreement_of_the_functionals": {"formation_energies_of_one_sign": "3 of 3"}, "run_times": ["r²SCAN relaxation in our DFT code (270 atoms): 71 s on 16 vCPUs (AMD EPYC).", "search of the defect's forms with the learned potential PET-MAD, 2 runs (271 atoms): 312 to 381 s each on 16 vCPUs (Intel Xeon).", "r²SCAN single point with a search for lower states in our DFT code (270 atoms): 135 s on 16 vCPUs (AMD EPYC).", "r²SCAN rough single points on the proposed forms in our DFT code, 4 runs (271 atoms): 174 to 206 s each on 16 vCPUs (AMD EPYC 9755).", "r²SCAN relaxation in our DFT code, 17 runs (270 to 271 atoms): 12 to 32 s each on one H100.", "relaxations with a learned potential, and not DFT, 6 runs (271 atoms): 9 to 28 s each on one shared H100.", "r²SCAN single point with a search for lower states in our DFT code, 4 runs (271 atoms): 16 to 56 s each on one H100.", "HSE06 relaxation in our DFT code (270 atoms): 19 s on one H200.", "HSE06 single point with a search for lower states in our DFT code (270 atoms): 35 s on one H200.", "HSE06 relaxation in our DFT code, 6 runs (271 to 541 atoms): 24 to 91 s each on one H100.", "HSE06 single point with a search for lower states in our DFT code, 6 runs (271 atoms): 39 to 228 s each on one H100.", "HISS single point with a search for lower states in our DFT code, 4 runs (270 to 271 atoms): 56 to 77 s each on one H100.", "TASK single point with a search for lower states in our DFT code, 3 runs (271 atoms): 15 to 26 s each on one H100.", "TASK single point with a search for lower states in our DFT code (270 atoms): 129 s on 16 vCPUs (AMD EPYC).", "HSE06 relaxation in our DFT code (540 atoms): 555 s on 60 vCPUs (Intel Xeon)."]}